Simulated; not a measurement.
{"fragment": "NH", "formula": "HN", "face": "CoSi(100)", "about": "Part of a network of reactions for the thermal atomic layer deposition of CoSi on itself. The slab was cut from the crystal at rev-vdW-DF2's lattice (a = 4.419 Å), and is 7.5 Å thick, with its lowest 50% of atoms held and Co and Si outermost. In rev-vdW-DF2 it had the lowest surface energy, by only 1 to 3%, of 29 endings of 6 low-index faces that aren't polar, each in its smallest cell, at chemical potentials midway between those of the film's equilibria with its two neighbouring solids. In rev-vdW-DF2's tests of this slab with Cl, CO and an adatom, a finer k-mesh than the energies' moved an energy of adsorption by up to 0.008 eV (0.5%), a wider cell (where the site was the same) by 0.005 eV (0.3%), and more held layers by 0.01 eV (0.7%), where the percentages are of those energies' mean size. The clean slab has no moment in rev-vdW-DF2, but r²SCAN+rVV10 has a magnetic state that is 20 meV an atom lower, which isn't used.", "method": "Plane-wave PAW DFT. rev-vdW-DF2 made the structures and vibrations, from starts that learned potentials proposed, and r²SCAN+rVV10, optB88-vdW and RPBE are single points on those structures. optB88-vdW is close kin to rev-vdW-DF2, so their agreement shows little, and RPBE has no dispersion, so it binds large fragments too weakly. A star marks what is adsorbed. Each fragment is alone in its cell on a clean face, where a film that grows is crowded and rough. Energies are electronic, with no zero-point energy unless they say so. The slab is Co48Si48, with its lowest 48 atoms held, in a cell of 1.17 nm² by 22.5 Å, with a dipole correction. Its k-mesh is 2×2 shifted for structures and 3×3 for energies, which are extrapolated from a Gaussian smearing of 0.2 eV. Each energy had a search for lower electronic states. rev-vdW-DF2's also tested for a magnet, and the other methods have spin only where it found one. Free molecules and solids were relaxed in rev-vdW-DF2 too, in cells and meshes of their own, and each method has one cutoff for them and the slab. Atoms count as bonded within 1.22 times the sum of their covalent radii plus 0.1 Å, and hollows of different stacking aren't told apart. Wavenumbers are with the slab held still, so by the reduced mass the stretch of a bond to one of its atoms is too low, by up to about half where that atom is much the lighter.", "search": "The learned potential PET-MAD relaxed 32 starts, which were made by docking it at random sites. It then tried 16 changes to the lowest. Another learned potential relaxed 48 more starts. DFT relaxed 5 of the proposed structures.", "known_errors": ["Against 9 binding energies of H, O and small molecules on Ru, Rh and Ir, derived from measurements, the mean absolute error was 0.33 eV (29% of the mean size) in rev-vdW-DF2, 0.49 (43%) in r²SCAN+rVV10, 0.33 (29%) in optB88-vdW and 0.29 (25%) in RPBE. In rev-vdW-DF2, all of them were too strong. RPBE's error is mostly that of NH₃ and two alkanes, which it binds too weakly or not at all. In rev-vdW-DF2, 7 differences between them of over 0.2 eV (0.61 on average) were 25% off, and 100% had the right sign. So rev-vdW-DF2 missed our pass mark (0.2 eV and 25%, with differences under 50% off and 85% right in sign). Trends between faces are barely tested. No measured case had a halogen, a precursor or a large ligand, or was on Mo or a compound.", "A random 75 early fragments were searched again, about three times as hard and from another seed. In rev-vdW-DF2 that found a state over 0.1 eV lower (3% of a mean formation energy) in 6 of them, by at most 0.8 eV. The larger ones among them had had about 50 to 65 starts on PET-MAD, where later ones have 112."], "formation_energy_eV": {"reaction": "NH3(g) → NH* + H2(g)", "rev-vdW-DF2": -0.11, "r²SCAN+rVV10": -0.1, "optB88-vdW": -0.19, "RPBE": 0.37, "range": "0.56 eV, 291% of their mean size (0.09 eV without RPBE)", "signs": "differ, but only by RPBE's"}, "in_rev-vdW-DF2": {"bonded": "N to 1 Co and 2 Si", "bonds_to_the_slab_Å": {"N1–Si(s)": [1.8, 1.87], "N1–Co(s)": [1.96]}, "own_bonds_Å": {"N1–H2": 1.02}, "bader_charge_e": -1.35, "bader_charges_e": {"N1": -1.75, "H2": 0.39}, "work_function_eV": {"clean": 4.79, "with_it": 4.52}, "d_band_centre_of_the_bonded_atoms_when_clean_eV": -1.05, "largest_move_of_a_slab_atom_Å": 0.29, "wavenumbers_cm-1": "344 441 591 631 892 3386", "poses_and_their_eV_above_it_on_the_structures_mesh": [["N to 1 Co and 2 Si", 0.0], ["N to 2 Co and 1 Si", 0.19], ["N to 1 Co and 2 Si", 0.24], ["N to 2 Co and 1 Si", 0.27]], "structure_Å": "N1 0.00 0.00 1.03; H2 -0.17 0.01 2.04; Si(s) -1.25 -0.12 -0.36; Si(s) 1.33 -0.71 0.05; Co(s) 0.24 1.67 0.03"}, "run_times": ["a search for a fragment's poses with the learned potential PET-MAD (98 atoms): 155 s on 16 vCPUs (AMD EPYC).", "relaxations with a learned potential, and not DFT (98 atoms): 8 s on one shared H100.", "rev-vdW-DF2 relaxation of a slab, 6 runs (96 to 98 atoms): 26 to 121 s each on 16 vCPUs (AMD EPYC).", "rev-vdW-DF2 single point on a slab, with a search for lower electronic states, 3 runs (96 to 98 atoms): 20 to 718 s each on 16 vCPUs (AMD EPYC).", "r²SCAN+rVV10 single point on a slab, with a search for lower electronic states, 2 runs (96 to 98 atoms): 140 to 218 s each on 16 vCPUs (AMD EPYC).", "optB88-vdW single point on a slab, with a search for lower electronic states, 2 runs (96 to 98 atoms): 38 to 84 s each on 16 vCPUs (AMD EPYC).", "RPBE single point on a slab, with a search for lower electronic states, 2 runs (96 to 98 atoms): 33 to 36 s each on 16 vCPUs (AMD EPYC).", "rev-vdW-DF2 force constants of an adsorbate by finite differences in the DFT code (98 atoms): 238 s on 16 vCPUs (AMD EPYC)."]}